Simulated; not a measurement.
{"formula": "Sc6AlSb2", "space_group": "P-62m", "property": "magnetic moments under pressure", "method": {"name": "r²SCAN, from cells of slightly less and more volume with the shape and atoms relaxed, at 0 K", "program": "dft", "known_error": "In our tests of r²SCAN on three strongly magnetic metals, the net moment's fall with pressure was within 12% of the measured one in two of them, but three times too small in YFe₂, and in 29 crystals whose d ln m/d ln V was 1 or more, another meta-GGA found no magnetic order in half, and typically differed by a factor of two in the rest."}, "notes": ["The values leave out spin–orbit coupling.", "The remaining notes are on the crystal's structure and ground state.", "r²SCAN can give a metal moments that are too large, or that the real one lacks, and can choose the wrong order."], "values": {"log_moment_slope_with_log_volume": 0.29, "hydrostatic_bulk_modulus_GPa": 72.9}, "structure": {"cell": {"a": 7.587, "c": 4.208}, "sites": [["Sc", "3f", 0.4058, 0, 0], ["Sc", "3g", 0.7581, 0, 0.5], ["Al", "1a", 0, 0, 0], ["Sb", "2d", "1/3", "2/3", 0.5]], "relaxed_in": "r²SCAN", "starting_structure": "a calculated one from the Alexandria database"}, "ground_state": {"method": "r²SCAN", "program": "dft", "energy_above_hull_meV_per_atom": 28, "magnetic_order": "ferromagnetic"}, "notes_on_the_results": {"notes": ["With 2% less and more volume (steps of 0.02 in ln V), and the shape and atoms relaxed, in the same magnetic order, the pressure changes by +1.52 and −1.40 GPa, which is a bulk modulus of 72.9 GPa. Each 1% of volume changes a by 0.30% and c by 0.40%.", "The integral of the spin density's size, which is 0.68 μB per atom, changes by −0.60% when squeezed and by +0.57% when stretched, so d ln m/d ln V is 0.29. The net moment changes by −0.024 and +0.022 μB per formula unit."]}, "run_times": {"this_property": ["r²SCAN relaxation in a fixed cell, 5 runs (9 atoms, 588 k-points, spin-polarised): from 22 s (1 step) to 59 s (4 steps) on 16 vCPUs, summing to 2.7 min."]}}